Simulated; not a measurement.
{"formula": "TiFe4Sn", "space_group": "F-43m", "property": "relaxed structure and formation energy", "method": {"name": "r²SCAN", "program": "dft", "known_error": "On magnetic metals in our tests, it missed measured formation enthalpies by 0.08 eV per atom and volumes by 2% on average. Its competing phases and elements may have used any of our builds. Put on one zero, their energies agreed within 0.13 meV per atom in nine of ten, but about one magnetic run in fifty ended in another state."}, "notes": ["A learned potential took the relaxation's first steps, and DFT finished it. No distortion of lower symmetry was looked for, except any that an order of spins or orbitals brings, so the crystal may be unstable against one.", "The values with spin–orbit coupling rest on a further run, with no atom moved and the spins started along c. All the others leave it out.", "The hull is built from a list of measured and predicted phases of these elements, in the same method. Most of those were relaxed by a learned potential and then loosely by DFT, which in a few left the potential's cell as it was.", "In our tests the cohesive energies of 22 transition metals missed by 0.4 eV per atom on average, and a compound carries its elements' errors in proportion.", "The states at the Fermi level are averaged over about 0.1 eV.", "Our list of phases has no other structure of this formula, so none was compared.", "r²SCAN puts the magnetic metals Cr, Fe and Co too low in energy beside many of their compounds, so one that has been made can seem unstable, most of all where that element is among its competing phases. In our tests, the formation energies of CoSb, Co₂P, Zr₂Co, HfCo₂, FeGe, FeSi and Cr₃Si lay about 0.1 to 0.2 eV per atom above measured ones, but those of Pt's alloys with Cr or Fe (CrPt₃, FePt, FePt₃ and Fe₃Pt) lay about as far below. r²SCAN puts grey tin, the reference for Sn, about 0.1 eV per atom too far below white tin, the metal (against the real difference in Mehl et al., arXiv:2010.07168). So a metal's formation energy can be about 0.1 eV too high for each Sn atom, as our fit to measured intermetallics also finds, with a wide scatter. That changes its energy above the hull only where elemental Sn is a competing phase.", "r²SCAN can give a metal moments that are too large, or that the real one lacks, and can choose the wrong order."], "values": {"formation_energy_eV_per_atom": -0.116, "energy_above_hull_meV_per_atom": 6, "cohesive_energy_eV_per_atom": 4.55, "band_gap_eV": 0.0, "states_at_fermi_level_per_eV_per_atom": 0.36, "unenhanced_sommerfeld_coefficient_mJ_per_K2_per_mol_of_atoms": 0.84, "density_g_per_cm3": 7.81, "volume_Å3_per_atom": 13.82, "magnetic_order": "ferrimagnetic", "kind_of_order_is_decided_in_this_method": true, "net_moment_μB_per_formula_unit": 8.08, "formation_energy_with_spin_orbit_eV_per_atom": -0.116, "band_gap_with_spin_orbit_eV": 0.0, "states_at_fermi_level_with_spin_orbit_per_eV_per_atom": 0.37, "dimensions_of_bonding": 3, "is_polar": false, "nearest_neighbours_Å": {"Fe–Fe": 2.45, "Fe–Sn": 2.87, "Ti–Fe": 2.87}, "neighbours": {"Ti": "12 Fe at 2.87 Å and 4 Sn at 3.00 Å", "Fe": "6 Fe at 2.45 Å, 3 Ti at 2.87 Å and 3 Sn at 2.87 Å [icosahedron]", "Sn": "12 Fe at 2.87 Å and 4 Ti at 3.00 Å"}, "lowest_mixture_of_other_formulas": [{"formula": "Fe", "share_of_atoms": 0.667}, {"formula": "Ti6Sn5", "space_group": "P6_3/mmc", "share_of_atoms": 0.229, "formation_energy_eV_per_atom": -0.397, "structure_is_from": "the Materials Project"}, {"formula": "Ti2Sn3", "space_group": "Cmce", "share_of_atoms": 0.104, "formation_energy_eV_per_atom": -0.303, "structure_is_from": "the Materials Project"}], "energy_above_that_mixture_meV_per_atom": 6}, "structure": {"cell": {"a": 6.923}, "sites": [["Ti", "4a", 0, 0, 0], ["Fe", "16e", 0.6251, 0.6251, 0.6251], ["Sn", "4c", 0.25, 0.25, 0.25]], "relaxed_in": "r²SCAN", "before_relaxation": {"source": "a calculated one from the Alexandria database", "space_group": "F-43m", "cell": {"a": 6.865}, "sites": [["Ti", "4a", 0, 0, 0], ["Fe", "16e", 0.6254, 0.6254, 0.6254], ["Sn", "4c", 0.25, 0.25, 0.25]]}}, "notes_on_the_results": {"notes": ["The formation energy is relative to ω-Ti (lower in r²SCAN than its usual form), ferromagnetic bcc Fe and grey Sn.", "The relaxed crystal is itself among the listed phases, one from Alexandria."]}, "run_times": {"relaxation_and_ground_state": ["The learned potential PET-OMat, first guess at the structure, which DFT may not use (6 atoms): 9 s on 4 vCPUs (Intel Xeon).", "r²SCAN single point, 2 runs (6 atoms, spin-polarised): 10 s (5×5×5 k-mesh) and 89 s (8×8×8 k-mesh, light settings) on 4 vCPUs (AMD EPYC).", "r²SCAN relaxation (6 atoms, 8×8×8 k-mesh, spin-polarised, 5 steps): 12 s on 4 vCPUs (AMD EPYC).", "r²SCAN relaxation, 2 runs (spin-polarised): 18 s (6 atoms, 8×8×8 k-mesh, 2 steps) and 24 s (12 atoms, 256 k-points, 6 steps) on 16 vCPUs (AMD EPYC).", "r²SCAN single point, 11 runs: from 6 s (6 atoms, 8×8×8 k-mesh, light settings) to 31 s (12 atoms, 256 k-points, spin-polarised, light settings) on 4 vCPUs (AMD EPYC), summing to 2.8 min.", "r²SCAN single point (12 atoms, 256 k-points, spin-polarised, light settings): 18 s on 16 vCPUs (AMD EPYC).", "r²SCAN single point with band energies (6 atoms, 10×10×10 k-mesh, bands at 108 k-points, spin-polarised): 25 s on 4 vCPUs (AMD EPYC).", "r²SCAN single point with density of states (6 atoms, 6×6×6 k-mesh, 12×12×12 k-mesh for the density of states, spin-polarised): 15 s on 4 vCPUs (AMD EPYC).", "r²SCAN+SOC single point with density of states (6 atoms, 6×6×6 k-mesh, 12×12×12 k-mesh for the density of states): 33 s on 16 vCPUs (AMD EPYC).", "Together these used 47 vCPU-minutes."]}}